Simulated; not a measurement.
{"formula": "CaCu3Fe2Sb2O12", "space_group": "Pn-3", "property": "relaxed structure and formation energy", "method": {"name": "r²SCAN+U (U = 2.5 eV on Fe)", "program": "dft", "known_error": "On oxides and halides with a U in our tests, it missed measured formation enthalpies by 0.03 eV per atom and volumes by 1% on average. Its competing phases and elements may have used any of our builds. Put on one zero, their energies agreed within 0.13 meV per atom in nine of ten, but about one magnetic run in fifty ended in another state."}, "notes": ["A learned potential took the relaxation's first steps, and DFT finished it. No distortion of lower symmetry was looked for, except any that an order of spins or orbitals brings, so the crystal may be unstable against one.", "The values with spin–orbit coupling rest on a further run, with no atom moved and the spins started along c. All the others leave it out.", "The hull is built from a list of measured and predicted phases of these elements, in the same method. Most of those were relaxed by a learned potential and then loosely by DFT, which in a few left the potential's cell as it was.", "The energies of the metals with a U, and of O₂, F₂ and Cl₂, each have a shift that is fitted to measured formation enthalpies.", "Our list of phases has no other structure of this formula, so none was compared.", "r²SCAN binds monovalent Cu in oxides too weakly against divalent Cu and the metal, by about 0.1 eV for each Cu atom in our test against measurement. So it makes Cu₂O unstable against CuO and Cu, though the real one is stable.", "r²SCAN+U can choose the wrong magnetic order, or give one to a crystal that really has none."], "caution": "Some of these results are doubtful; see the notes after them.", "values": {"formation_energy_eV_per_atom": -1.634, "energy_above_hull_meV_per_atom": 21, "band_gap_eV": 1.76, "gap_is_direct": false, "least_direct_gap_eV": 1.89, "density_g_per_cm3": 6.11, "volume_Å3_per_atom": 10.57, "magnetic_order": "ferrimagnetic", "kind_of_order_is_decided_in_this_method": true, "net_moment_μB_per_formula_unit": 7.0, "formation_energy_with_spin_orbit_eV_per_atom": -1.63, "band_gap_with_spin_orbit_eV": 1.75, "dimensions_of_bonding": 3, "is_polar": false, "nearest_neighbours_Å": {"Cu–O": 1.96, "Sb–O": 1.99, "Fe–O": 2.02, "Ca–O": 2.64}, "neighbours": {"Ca": "12 O at 2.64 Å [CaO₁₂ icosahedron]", "Cu": "8 O (4 at 1.96 and 4 at 2.85 Å) [CuO₄ square, angles 84 to 96°; 4 more O at 3.35 Å]", "Fe": "6 O at 2.02 Å [FeO₆ octahedron]", "Sb": "6 O at 1.99 Å [SbO₆ octahedron]", "O": "2 Cu at 1.96 and 2.85 Å, 1 Sb at 1.99 Å, 1 Fe at 2.02 Å and 1 Ca at 2.64 Å"}, "shortest_distances_of_other_pairs_Å": {"Ca–Fe": 3.25, "Ca–Sb": 3.25, "Cu–Fe": 3.25, "Cu–Sb": 3.25, "Ca–Cu": 3.75, "Cu–Cu": 3.75, "Fe–Sb": 3.75}, "lowest_mixture_of_other_formulas": [{"formula": "CaSb2O6", "space_group": "P-31m", "share_of_atoms": 0.45, "formation_energy_eV_per_atom": -2.169, "structure_is_from": "the Materials Project"}, {"formula": "CuO", "space_group": "C2/c", "share_of_atoms": 0.3, "formation_energy_eV_per_atom": -0.845, "structure_is_from": "the Materials Project"}, {"formula": "Fe2O3", "space_group": "R-3c", "share_of_atoms": 0.25, "formation_energy_eV_per_atom": -1.703, "structure_is_from": "the Materials Project"}], "energy_above_that_mixture_meV_per_atom": 21}, "structure": {"origin_choice": 2, "cell": {"a": 7.506}, "sites": [["Ca", "2a", 0.25, 0.25, 0.25], ["Cu", "6d", 0.25, 0.75, 0.75], ["Fe", "4b", 0, 0, 0], ["Sb", "4c", 0.5, 0.5, 0.5], ["O", "24h", 0.0554, 0.5753, 0.7524]], "relaxed_in": "r²SCAN+U (U = 2.5 eV on Fe)", "before_relaxation": {"source": "a calculated one from the Materials Project", "space_group": "Pn-3", "origin_choice": 2, "cell": {"a": 7.601}, "sites": [["Ca", "2a", 0.25, 0.25, 0.25], ["Cu", "6d", 0.25, 0.75, 0.75], ["Fe", "4b", 0, 0, 0], ["Sb", "4c", 0.5, 0.5, 0.5], ["O", "24h", 0.0549, 0.575, 0.7519]]}}, "notes_on_the_results": {"notes": ["Through its 12 O, Ca shares faces with 4 Fe and 4 Sb, edges with 6 Cu, and corners with 12 Cu. Through its 8 O, Cu shares edges with 2 Ca, 4 Cu, 4 Fe and 4 Sb, and corners with 4 Ca. Through its 6 O, Fe shares faces with 2 Ca, edges with 6 Cu, and corners with 6 Sb. Through its 6 O, Sb shares faces with 2 Ca, edges with 6 Cu, and corners with 6 Fe.", "The formation energy is relative to fcc Ca, fcc Cu, Fe's fitted energy, rhombohedral Sb and O₂'s fitted energy.", "The relaxed crystal is itself among the listed phases, one from the Materials Project, and the Materials Project or the COD lists a sample in its space group.", "Occupations of the d shells' natural orbitals, out of 1 for each spin, with U = 2.5 eV on Fe: Fe, majority 1.00 × 3, 0.99 × 2 and minority 0.24 × 2, 0.11, 0.09 × 2.", "The band gap runs from the top of the valence bands at R in the minority spin to the bottom of the conduction bands at a point near k = (0.5, 0.5, 0.27) in the other. At their nearest, the two edges' k-points lie 0.19 Å⁻¹ apart. The least direct gap within one spin lies at Γ. Here k is in the reciprocal axes of the conventional cell.", "The crystal has moments on Cu, which has no U, and in our tests on such compounds the gap in r²SCAN+U was typically a third of HSE06's."]}, "run_times": {"relaxation_and_ground_state": ["The learned potential PET-OMat, first guess at the structure, which DFT may not use (40 atoms): 7 s on 4 vCPUs (AMD EPYC).", "r²SCAN+U single point, 5 runs (40 atoms): from 22 s (3×3×3 k-mesh, light settings) to 38 s (3×3×3 k-mesh, spin-polarised) on 4 vCPUs (AMD EPYC), summing to 2.7 min.", "r²SCAN+U single point, 12 runs (spin-polarised): from 12 s (40 atoms, 3×3×3 k-mesh, light settings) to 80 s (80 atoms, 16 k-points, light settings) on 16 vCPUs (AMD EPYC), summing to 8.0 min.", "r²SCAN+U relaxation, 3 runs (40 atoms, 3×3×3 k-mesh, spin-polarised): from 18 s (5 steps) to 26 s (6 steps) on 16 vCPUs (AMD EPYC), summing to 63 s.", "r²SCAN+U single point (40 atoms, 3×3×3 k-mesh, spin-polarised): 1.9 min on 4 vCPUs (AMD EPYC).", "r²SCAN+U search for the lowest filling of the orbitals (40 atoms, 2×2×2 k-mesh, spin-polarised, light settings): 3.5 min on 4 vCPUs (AMD EPYC).", "r²SCAN+U single point with band energies, 3 runs (40 atoms, spin-polarised): from 16 s (3×3×3 k-mesh, bands at 10 k-points) to 30 s (5×5×5 k-mesh, bands at 16 k-points) on 16 vCPUs (AMD EPYC), summing to 75 s.", "r²SCAN+U+SOC single point with band energies (40 atoms, 3×3×3 k-mesh, bands at 10 k-points): 7.2 min on 16 vCPUs (AMD EPYC).", "Together these used 5.2 vCPU-hours."]}}